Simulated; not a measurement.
{"step": "BH2N(C(CH3)(NCH3))(CH3)* → Me-amd* + BH2*", "abbreviations": {"Me-amd": "N,N'-dimethylacetamidinate, C4H9N2"}, "face": "Ir(111)", "about": "Part of a network of reactions for the thermal atomic layer deposition of Ir on itself. The slab was cut from the crystal at rev-vdW-DF2's lattice (a = 3.859 Å), and is 11.1 Å thick, with its lowest 67% of atoms held. In rev-vdW-DF2's tests of this slab with Cl, CO and an adatom, a finer k-mesh than the energies' moved an energy of adsorption by up to 0.02 eV (1.0%), a wider cell (where the site was the same) by 0.05 eV (2.3%), and more held layers by 0.06 eV (2.9%), where the percentages are of those energies' mean size.", "method": "Plane-wave PAW DFT in our DFT code. rev-vdW-DF2 made the structures and vibrations, from starts that learned potentials proposed, and r²SCAN+rVV10, optB88-vdW and RPBE are single points on those structures. optB88-vdW is close kin to rev-vdW-DF2, so their agreement shows little, and RPBE has no dispersion, so it binds large fragments too weakly. A star marks what is adsorbed. Each fragment is alone in its cell on a clean face, where a film that grows is crowded and rough. Energies are electronic, with no zero-point energy unless they say so. The slab is Ir96, with its lowest 64 atoms held, in a cell of 1.03 nm² by 30 Å, with a dipole correction. Its k-mesh is 2×2 shifted for structures and 3×3 shifted for energies, which are extrapolated from a Gaussian smearing of 0.2 eV. Each energy had a search for lower electronic states. rev-vdW-DF2's also tested for a magnet, and the other methods have spin only where it found one. Wavenumbers are with the slab held still, so by the reduced mass the stretch of a bond to one of its atoms is too low, by up to about half where that atom is much the lighter. Reactants and products are each at their lowest found, and apart, from runs that aren't among those timed here. Free molecules and solids were relaxed in rev-vdW-DF2 too, in cells and meshes of their own, and each method has one cutoff for them and the slab. Atoms count as bonded within 1.22 times the sum of their covalent radii plus 0.1 Å, and hollows of different stacking aren't told apart.", "search": "The learned potential PET-MAD began 36 scans and 80 guesses with the bonds half made, and refined the lowest, which it also tried at 24 other places. Another learned potential climbed from 32 copies of the lowest tops. DFT tried 2 of the lowest paths, and a lower one may exist. Moves between sites and conformers are taken to be faster than the step. One calculator jumped between all these structures, which is the likely cause of any warning on its trajectory's energy.", "known_errors": ["Against 15 barriers of small molecules on Ru, Rh, Ir and NiAl, derived from measurements (three are those of functionals that match molecular beams, one of them RPBE), the mean absolute error was 0.41 eV (46% of the mean size) in rev-vdW-DF2, 0.50 (55%) in r²SCAN+rVV10, 0.35 (39%) in optB88-vdW and 0.16 (18%) in RPBE. On average rev-vdW-DF2 put the 7 from the gas 0.56 eV (77%) too low, the 5 splittings on the surface 0.29 eV (31%) too low and the 3 recombinations 0.28 eV (22%) too high. In rev-vdW-DF2, 29 differences between them of over 0.2 eV (0.87 on average) were 58% off, and 86% had the right sign. So rev-vdW-DF2 missed our pass mark (0.2 eV and 25%, with differences under 50% off and 85% right in sign). RPBE met it. Trends between faces are barely tested. No measured case had a halogen, a precursor or a large ligand, or was on Mo or a silicide.", "A random 162 steps were searched again on PET-MAD alone, about three times as hard and from another seed. In rev-vdW-DF2 its top was over 0.1 eV lower (about 14% of a typical barrier) in 24, and that much higher in 11. Only 10 of the lower ones were converged saddles that lead to the products, and those were at most 0.5 eV lower.", "As a test of the program alone, VASP made r²SCAN+rVV10 single points on the same structures for 1099 steps of smaller fragments without spin. Its barriers differed from our DFT code's by a mean 0.004 eV (0.6% of their mean size), and by at most 0.03."], "outcome": "On the lowest proposed path DFT couldn't converge this step's saddle, so the barrier is only an estimate, which may be too high or too low. The top is no stationary point: DFT relaxed it with its reacting coordinates held where PET-MAD's path was highest, and with springs on any other bond within the adsorbate that was about to part. ", "reaction_energy_eV": {"rev-vdW-DF2": 0.2, "r²SCAN+rVV10": 0.09, "optB88-vdW": 0.19, "RPBE": -0.16, "range": "0.36 eV, 225% of their mean size (0.11 eV without RPBE)", "signs": "differ, but only by RPBE's"}, "in_rev-vdW-DF2": {"apart": {"BH2N(C(CH3)(NCH3))(CH3)*": "B to 2 Ir; H to 1 Ir; N to 1 Ir; C to 1 Ir; N to 2 Ir", "BH2*": "B to 3 Ir; H to 1 Ir (×2)", "Me-amd*": "N to 1 Ir (×2)"}, "at_the_top": {"bonds_to_the_slab_Å": {"B1–Ir(s)": [2.13, 2.16, 2.26], "H3–Ir(s)": [1.68], "N4–Ir(s)": [2.06], "N14–Ir(s)": [2.08]}, "own_bonds_Å": {"B1–H2": 1.21, "B1–H3": 1.4, "N4–C5": 1.48, "N4–C9": 1.37, "C9–C10": 1.51, "C9–N14": 1.32, "N14–C15": 1.47}, "bader_charge_e": -0.0, "bader_charges_e": {"B1": 0.96, "N4": -1.01, "C5": 0.3, "C9": 1.0, "C10": 0.02, "N14": -1.06, "C15": 0.31}, "work_function_eV": {"clean": 5.75, "with_it": 4.06}, "d_band_centre_of_the_bonded_atoms_when_clean_eV": -2.13, "largest_move_of_a_slab_atom_Å": 0.17, "wavenumbers_cm-1": "169i 77 104 128 133 141 188 216 238 269 291 322 392 396 415 435 484 530 567 606 636 815 882 958 993 1012 1069 1078 1096 1099 1126 1195 1297 1350 1370 1391 1399 1413 1418 1429 1436 1458 1504 1856 2488 2899 2913 2948 2965 2979 2995 3009 3017 3054", "structure_Å": "B1 0.00 0.00 1.55; H2 -0.46 -0.19 2.65; H3 0.23 1.37 1.76; N4 1.71 -1.12 2.20; C5 1.03 -2.21 2.94; H6 0.07 -2.44 2.44; H7 0.81 -1.92 3.97; H8 1.65 -3.12 2.93; C9 2.86 -0.71 2.82; C10 2.76 -0.35 4.29; H11 3.29 0.60 4.47; H12 3.21 -1.11 4.94; H13 1.71 -0.21 4.57; N14 4.00 -0.60 2.17; C15 5.19 -0.18 2.91; H16 6.08 -0.64 2.45; H17 5.15 -0.49 3.97; H18 5.32 0.92 2.85; Ir(s) -1.27 -0.89 0.06; Ir(s) 0.14 1.54 0.09; Ir(s) 1.51 -0.94 0.15; Ir(s) 4.22 -0.86 0.12"}}, "notes": ["Past the top further bonds part, to give Me-amd* + BH* + H*, so the path doesn't end at the equation's products, and any backward rate follows only from detailed balance.", "No barrier was sought between the gas and its adsorbed state."], "run_times": ["a search for a fragment's poses with the learned potential PET-MAD (114 atoms): 996 s on 16 vCPUs (AMD EPYC).", "a search for a step's saddles with the learned potential PET-MAD (114 atoms): 4,115 s on 16 vCPUs (Intel Xeon).", "rev-vdW-DF2 search for a saddle and its ends in our DFT code, with the learned potential PET-MAD choosing the steps, 2 runs (114 atoms): 472 to 4,903 s each on 16 vCPUs (Intel Xeon).", "rev-vdW-DF2 relaxation of a slab in our DFT code (96 atoms): 58 s on 16 vCPUs (AMD EPYC).", "rev-vdW-DF2 single point on a slab in our DFT code, with a search for lower electronic states, 3 runs (96 to 114 atoms): 37 to 474 s each on 16 vCPUs (AMD EPYC).", "r²SCAN+rVV10 single point on a slab in our DFT code, with a search for lower electronic states, 2 runs (96 to 114 atoms): 276 to 289 s each on 16 vCPUs (AMD EPYC).", "optB88-vdW single point on a slab in our DFT code, with a search for lower electronic states, 2 runs (96 to 114 atoms): 70 to 268 s each on 16 vCPUs (AMD EPYC, Intel Xeon).", "RPBE single point on a slab in our DFT code, with a search for lower electronic states, 2 runs (96 to 114 atoms): 52 to 66 s each on 16 vCPUs (AMD EPYC).", "searches for saddles and their ends with a learned potential, and not DFT (114 atoms): 48 s on one shared H100.", "rev-vdW-DF2 force constants of an adsorbate by finite differences in our DFT code, 3 runs (114 atoms): 1,042 to 1,719 s each on 16 vCPUs (AMD EPYC, Intel Xeon)."]}